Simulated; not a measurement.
{"formula": "Y2Co3AlGe4", "space_group": "P-4m2", "property": "relaxed structure and formation energy", "method": {"name": "r²SCAN", "program": "dft", "known_error": "On magnetic metals in our tests, it missed measured formation enthalpies by 0.08 eV per atom and volumes by 2% on average. Its competing phases and elements may have used any of our builds. Put on one zero, their energies agreed within 0.13 meV per atom in nine of ten, but about one magnetic run in fifty ended in another state."}, "notes": ["A learned potential took the relaxation's first steps, and DFT finished it. No distortion of lower symmetry was looked for, except any that an order of spins or orbitals brings, so the crystal may be unstable against one.", "The hull is built from a list of measured and predicted phases of these elements, in the same method. Most of those were relaxed by a learned potential and then loosely by DFT, which in a few left the potential's cell as it was.", "In our tests the cohesive energies of 22 transition metals missed by 0.4 eV per atom on average, and a compound carries its elements' errors in proportion.", "The states at the Fermi level are averaged over about 0.1 eV.", "A label such as Co1 counts that element's sites, in the structure's order.", "The formation energy is relative to hcp Y (ferromagnetic in r²SCAN, unlike the real metal; the moments lower that metal by about 40 meV per Y atom), ferromagnetic fcc Co (lower in r²SCAN than its usual form), fcc Al and diamond Ge.", "Our list of phases has no other structure of this formula, so none was compared.", "r²SCAN puts the magnetic metals Cr, Fe and Co too low in energy beside many of their compounds, so one that has been made can seem unstable, most of all where that element is among its competing phases. In our tests, the formation energies of CoSb, Co₂P, Zr₂Co, HfCo₂, FeGe, FeSi and Cr₃Si lay about 0.1 to 0.2 eV per atom above measured ones, but those of Pt's alloys with Cr or Fe (CrPt₃, FePt, FePt₃ and Fe₃Pt) lay about as far below.", "r²SCAN can give a metal moments that are too large, or that the real one lacks, and can choose the wrong order."], "values": {"formation_energy_eV_per_atom": -0.508, "energy_above_hull_meV_per_atom": 96, "cohesive_energy_eV_per_atom": 4.66, "band_gap_eV": 0.0, "states_at_fermi_level_per_eV_per_atom": 0.46, "unenhanced_sommerfeld_coefficient_mJ_per_K2_per_mol_of_atoms": 1.09, "density_g_per_cm3": 6.84, "volume_Å3_per_atom": 16.31, "magnetic_order": "ferromagnetic", "kind_of_order_is_decided_in_this_method": true, "net_moment_μB_per_formula_unit": 1.29, "dimensions_of_bonding": 3, "is_polar": false, "nearest_neighbours_Å": {"Co–Ge": 2.29, "Al–Ge": 2.54, "Y–Ge": 3.06}, "neighbours": {"Y": "8 Ge (4 at 3.06 and 4 at 3.10 Å), 6 Co (4 at 3.07 and 2 at 3.35 Å) and 2 Al at 3.35 Å", "Co1": "4 Ge at 2.54 Å, 4 Al at 2.84 Å and 4 Y at 3.35 Å", "Co2": "5 Ge (1 at 2.29 and 4 at 2.34 Å) and 4 Y at 3.07 Å", "Al": "4 Ge at 2.54 Å, 4 Co at 2.84 Å and 4 Y at 3.35 Å", "Ge1 and Ge2": "4 Co at 2.34 Å, 4 Ge at 2.84 Å and 4 Y at 3.10 Å [distorted cuboctahedron]", "Ge3": "3 Co (1 at 2.29 and 2 at 2.54 Å), 2 Al at 2.54 Å and 4 Y at 3.06 Å"}, "shortest_distances_of_other_pairs_Å": {"Co–Co": 3.72}, "lowest_mixture_of_other_formulas": [{"formula": "Y3CoGe6", "space_group": "Cmcm", "share_of_atoms": 0.4, "formation_energy_eV_per_atom": -0.683, "structure_is_from": "our own calculations"}, {"formula": "YCo2Ge2", "space_group": "I4/mmm", "share_of_atoms": 0.4, "formation_energy_eV_per_atom": -0.557, "structure_is_from": "the Materials Project"}, {"formula": "CoAl", "space_group": "Pm-3m", "share_of_atoms": 0.2, "formation_energy_eV_per_atom": -0.537, "structure_is_from": "the Materials Project"}], "energy_above_that_mixture_meV_per_atom": 96}, "structure": {"cell": {"a": 4.023, "c": 10.076}, "sites": [["Y", "2g", 0, 0.5, 0.266], ["Co", "1a", 0, 0, 0], ["Co", "2g", 0, 0.5, 0.619], ["Al", "1b", 0.5, 0.5, 0], ["Ge", "1c", 0.5, 0.5, 0.5], ["Ge", "1d", 0, 0, 0.5], ["Ge", "2g", 0, 0.5, 0.8467]], "relaxed_in": "r²SCAN", "before_relaxation": {"source": "a calculated one from the Alexandria database", "space_group": "P-4m2", "cell": {"a": 4.036, "c": 10.14}, "sites": [["Y", "2g", 0, 0.5, 0.2637], ["Co", "1a", 0, 0, 0], ["Co", "2g", 0, 0.5, 0.6209], ["Al", "1b", 0.5, 0.5, 0], ["Ge", "1c", 0.5, 0.5, 0.5], ["Ge", "1d", 0, 0, 0.5], ["Ge", "2g", 0, 0.5, 0.8491]]}}, "run_times": {"relaxation_and_ground_state": ["The learned potential PET-OMat, first guess at the structure, which DFT may not use (10 atoms): 9 s on 4 vCPUs (AMD EPYC).", "r²SCAN single point, 8 runs: from 18 s (10 atoms, 196 k-points, light settings) to 82 s (20 atoms, 98 k-points, spin-polarised, light settings) on 4 vCPUs (Intel Xeon), summing to 5.3 min.", "r²SCAN single point, 6 runs (spin-polarised): from 12 s (20 atoms, 108 k-points, light settings) to 2.1 min (20 atoms, 288 k-points) on 16 vCPUs, summing to 5.3 min.", "r²SCAN relaxation, 3 runs (spin-polarised): from 40 s (10 atoms, 256 k-points, 6 steps) to 93 s (20 atoms, 120 k-points, 5 steps) on 16 vCPUs, summing to 3.4 min.", "r²SCAN single point with band energies (10 atoms, 576 k-points, bands at 148 k-points, spin-polarised): 55 s on 16 vCPUs (Intel Xeon).", "Together these used 2.9 vCPU-hours."]}}